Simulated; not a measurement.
{"formula": "TiNiZnAl", "space_group": "F-43m", "property": "orbital make-up of the electronic states", "method": {"name": "r²SCAN, with Löwdin's projections of the states", "program": "our DFT code", "known_error": "In our tests on 61 crystals, our DFT code and VASP agreed within 0.05 eV on a centre and 1 point on a share nine times in ten, but another choice of orbitals often changes a share by 10 to 60% of itself, and typically moves a centre by 0.1 eV, or by 0.3 for an early metal's d and 0.7 for a metal's p."}, "notes": ["Our DFT code projects the states on free atoms' orbitals, made orthogonal by Löwdin's method, and our own script averages over energy, so counts and shares are approximate.", "A shell's centre is the mean energy of the middle 80% of its filled states, over all its element's atoms, and its marks are the means around their 10% and 90% points. Its count includes its share of the bonds, so a formally empty shell has one too.", "In our tests against measurement (in arXiv:1505.05245 and arXiv:2007.11150), r²SCAN put the d states of Zn and Cd 1.6 to 3.2 eV too high.", "Energies are from the Fermi level, and states are counted down to −12 eV, or −17 for Ti 3d, Zn 3d and Al 3p. A shell may have gaps between its marks, so its centre is a mean and needn't be a level. Weight in a distant band can pull a mark far out, and the centre too.", "Densities of states are of both spins, and are converged to about 5%, except beside narrow peaks and in dips. Those at the Fermi level are averaged over about 0.1 eV, so beside a steep edge they take in its tail.", "The rest of the states lies in shells that aren't named, such as most elements' outer s, or in no orbital, as between the atoms. Most metals' empty p shells aren't projected on, so their neighbours' counts and shares take in part of that weight."], "values": {"filled_shells": {"Ti 3d": {"electrons_per_atom": 3.2, "centre_eV": -2.42, "lower_mark_eV": -5.7, "upper_mark_eV": -0.6}, "Ni 3d": {"electrons_per_atom": 8.9, "centre_eV": -2.53, "lower_mark_eV": -3.7, "upper_mark_eV": -1.4}, "Zn 3d": {"electrons_per_atom": 9.9, "centre_eV": -8.3, "lower_mark_eV": -8.5, "upper_mark_eV": -8.0}, "Al 3p": {"electrons_per_atom": 3.0, "centre_eV": -3.96, "lower_mark_eV": -7.6, "upper_mark_eV": -1.3}}, "states_at_the_fermi_level_per_eV_per_atom": 0.46, "mean_states_per_eV_per_atom_in_ranges_from_the_fermi_level": {"−1.5 to 0 eV": 0.44, "−0.3 to 0 eV": 0.36, "0 to 0.3 eV": 0.55, "0 to 1.5 eV": 0.88}, "shares_at_the_fermi_level_percent": {"Ti 3d": 49, "Ni 3d": 26, "Al 3p": 10, "Zn 3d": 1, "the rest": 14}, "states_at_the_fermi_level_per_eV_per_atom_of_its_element": {"Ti 3d": 0.9, "Ni 3d": 0.48, "Zn 3d": 0.009, "Al 3p": 0.18}}, "structure": {"cell": {"a": 5.993}, "sites": [["Ti", "4a", 0, 0, 0], ["Ni", "4c", 0.25, 0.25, 0.25], ["Zn", "4d", 0.75, 0.75, 0.75], ["Al", "4b", 0.5, 0.5, 0.5]], "relaxed_in": "r²SCAN", "starting_structure": "a calculated one from the Open Quantum Materials Database"}, "ground_state": {"method": "r²SCAN", "program": "our DFT code", "energy_above_hull_meV_per_atom": 65, "magnetic_order": "none"}, "notes_on_the_results": {"notes": ["Within 1.5 eV of the Fermi level the density of states, per eV and atom and averaged over about 0.1 eV, is highest (2.01) at +0.85 eV. It stays above half of that from +0.58 to +1.03 eV. Within 1.5 eV of the Fermi level it is lowest (0.19) at −0.70 eV."]}, "run_times": {"this_property": ["Our DFT code, r²SCAN single point with density of states (4 atoms, 10×10×10 k-mesh, 19×19×19 k-mesh for the density of states): 19 s on 4 vCPUs (AMD EPYC)."]}}